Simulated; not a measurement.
{"formula": "BiOCl", "space_group": "P4/nmm", "property": "relaxed structure and ground state", "method": {"name": "LAK", "program": "VASP 6.6.1", "in_general": "The crystal is relaxed with density functional theory in VASP, a plane-wave PAW code, using LAK, a meta-GGA functional, with spin. DFT starts from a learned potential's guess (PET-MAD or PET-OMat) where that lies near the starting structure, and from the starting structure too where the guess goes far. A few collinear magnetic orders are tried wherever a moment survives, and the relaxation keeps the starting symmetry unless such an order lowers it. All this is at 0 K, for perfectly ordered crystals, without zero-point energy, spin–orbit coupling, a Hubbard U or long-range dispersion forces. VASP gives the energies, forces and stresses, and our own optimiser moves the atoms and the cell, with the stress corrected for the finite cutoff.", "caveats": ["Spin–orbit coupling, which is left out, may narrow this gap. In our tests on 266 insulators with bismuth, pooled over methods from PBE and r²SCAN to hybrids and G₀W₀, it took 0.45 eV off the gap in the median, and up to 1.7."]}, "structure": {"origin_choice": 2, "cell": {"a": 3.956, "c": 7.586}, "sites": [["Bi", "2c", 0.25, 0.25, 0.1664], ["O", "2a", 0.75, 0.25, 0], ["Cl", "2c", 0.25, 0.25, 0.6513]], "relaxed_in": "LAK", "starting_structure": "a measured one from the Crystallography Open Database", "before_relaxation": {"space_group": "P4/nmm", "origin_choice": 2, "cell": {"a": 3.886, "c": 7.349}, "sites": [["Bi", "2c", 0.25, 0.25, 0.171], ["O", "2a", 0.75, 0.25, 0], ["Cl", "2c", 0.25, 0.25, 0.6472]]}}, "values": {"volume_Å3_per_atom": 19.79, "density_g_per_cm3": 7.28, "formation_energy_eV_per_atom": -1.461, "band_gap_eV": 3.22, "least_direct_gap_eV": 3.56, "magnetic_order": "none"}, "measured": ["Measured at an unlisted temperature: a = 3.886 Å and c = 7.349 Å (Biswas et al., Crystal Growth & Design, 2013; COD 4509949). The relaxed volume is 7.0% larger. In the measured cell, the relaxed fractional coordinates put every atom within 0.04 Å of its measured place."], "notes_on_the_results": {"notes": ["Relaxed BiOCl: space group P4/nmm, 6 atoms in the primitive cell, 19.79 Å³ per atom, 7.28 g/cm³", "Neighbours: Bi has 4 O at 2.35 Å and 5 Cl (4 at 3.12 and 1 at 3.68 Å) [1 more Cl at 3.91 Å]. O has 4 Bi at 2.35 Å. Cl has 5 Bi (4 at 3.12 and 1 at 3.68 Å). The shortest Bi–Bi distance is 3.77 Å.", "The strongest bonds, judged by their lengths, form layers, and the shortest contact between those is Cl–Cl at 3.62 Å.", "Formation energy: −1.461 eV per atom, from rhombohedral Bi (space group R-3m), O₂ molecules and Cl₂ molecules.", "Magnetism: no moments survive from a start with parallel spins.", "Band gap (LAK): 3.22 eV, indirect, from a point near k = (0.42, 0, 0.5) to Z. The least direct gap is 3.56 eV, at Z. Spin–orbit coupling, which is left out, may narrow this gap. In our tests on 266 insulators with bismuth, pooled over methods from PBE and r²SCAN to hybrids and G₀W₀, it took 0.45 eV off the gap in the median, and up to 1.7. Here k is in the reciprocal axes of the conventional cell."]}, "run_times": {"this_calculation": ["VASP, LAK single point (6 atoms, 75 k-points, spin-polarised, light settings): 65 s on 4 vCPUs (AMD EPYC).", "The learned potential PET-OMat, finite-difference Hessian to precondition DFT's relaxation, 2 runs (6 atoms): 9 s each on 4 vCPUs.", "VASP, LAK relaxation, 2 runs (6 atoms): 3.1 min (192 k-points, 3 steps) and 3.4 min (75 k-points, 5 steps) on 4 vCPUs (AMD EPYC).", "VASP, LAK single point with band energies (6 atoms, 72 k-points, bands at 135 k-points): 4.8 min on 4 vCPUs (AMD EPYC).", "Together these used 51 vCPU-minutes."]}}